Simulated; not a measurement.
{"formula": "Ti5ZnGa4", "space_group": "P4/mmm", "property": "electric field gradients and quadrupole couplings", "method": {"name": "r²SCAN", "program": "dft", "known_error": "In our tests on 74 crystals, none a known magnet or with a U, 83 quadrupole couplings lay typically 10% from the measured ones, but small ones can be far off, and in four salts with nearly degenerate d orbitals Fe's Mössbauer splittings were mostly 1.6 to 3 times too large."}, "notes": ["The gradients are for atoms at rest. Vzz is the tensor's principal value of largest size. A coupling is the size of eQVzz/h, for the isotope's tabulated quadrupole moment Q (Stone, IAEA, INDC(NDS)-0833, 2021). A site's number counts its element's sites in the structure's order.", "The gradients are those of the magnetic state, whose order, uneven filling of the orbitals or slight distortion can give a site a gradient or an asymmetry that the structure's symmetry forbids. Where it makes a site's atoms differ, the largest is given. An NQR line leaves out the hyperfine field of that order, which would split it.", "The remaining notes are on the crystal's structure and ground state.", "A non-collinear magnetic order, of which none was calculated, may be lower.", "r²SCAN can give a metal moments that are too large, or that the real one lacks, and can choose the wrong order."], "caution": "Some of these results are doubtful; see the notes after them.", "structure": {"cell": {"a": 2.796, "c": 19.777}, "sites": [["Ti", "1a", 0, 0, 0], ["Ti", "2g", 0, 0, 0.1999], ["Ti", "2g", 0, 0, 0.4009], ["Zn", "1d", 0.5, 0.5, 0.5], ["Ga", "2h", 0.5, 0.5, 0.1], ["Ga", "2h", 0.5, 0.5, 0.2999]], "relaxed_in": "r²SCAN", "starting_structure": "a calculated one from the Alexandria database"}, "values": {"sites": {"Ti1": {"Vzz_1e21_V_per_m2": 2.95, "asymmetry": 0.0, "isotope": "49Ti", "quadrupole_coupling_size_MHz": 17.6, "highest_NQR_line_MHz": 3.78}, "Ti2": {"Vzz_1e21_V_per_m2": 3.04, "asymmetry": 0.0, "isotope": "49Ti", "quadrupole_coupling_size_MHz": 18.1, "highest_NQR_line_MHz": 3.89}, "Ti3": {"Vzz_1e21_V_per_m2": 1.06, "asymmetry": 0.0, "isotope": "49Ti", "quadrupole_coupling_size_MHz": 6.32, "highest_NQR_line_MHz": 1.35}, "Zn": {"Vzz_1e21_V_per_m2": -4.67, "asymmetry": 0.0, "isotope": "67Zn", "quadrupole_coupling_size_MHz": 13.8, "highest_NQR_line_MHz": 4.14}, "Ga1": {"Vzz_1e21_V_per_m2": -8.72, "asymmetry": 0.0, "Vzz_axis": "along c", "isotope": "69Ga", "quadrupole_coupling_size_MHz": 36.1, "highest_NQR_line_MHz": 18.0}, "Ga2": {"Vzz_1e21_V_per_m2": -8.82, "asymmetry": 0.0, "Vzz_axis": "along c", "isotope": "69Ga", "quadrupole_coupling_size_MHz": 36.5, "highest_NQR_line_MHz": 18.2}}}, "ground_state": {"method": "r²SCAN", "program": "dft", "energy_above_hull_meV_per_atom": 15, "magnetic_order": "antiferromagnetic", "kind_of_order_is_decided_in_this_method": false}, "notes_on_the_results": {"notes": ["By Löwdin's projections, Ga1's p orbital along the axis of Vzz holds 1.01 electrons, and the two across it 0.76 each on average; Ga2's p orbital along the axis of Vzz holds 1.05 electrons, and the two across it 0.77 each on average. These counts move charge from anions to cations, so they compare only between sites with like neighbours, and to about 0.03 electron. In our tests such counts followed large changes of a gradient, but not always those of about 10%.", "At Ti1, Ti2, Ti3 and Zn, a coarser mesh of k-points may change the gradient by up to a quarter, or by 0.04 × 10²¹ V/m² where it is small.", "The remaining notes are on the crystal's structure and ground state.", "The magnetic order is undecided, since the lowest states are too close to rank with confidence."]}, "run_times": {"this_property": ["r²SCAN single point with electric field gradients, 4 runs (20 atoms, spin-polarised): from 49 s to 2.2 min (both of those: 648 k-points) on 16 vCPUs, summing to 5.5 min.", "r²SCAN single point, 2 runs (20 atoms, 512 k-points, spin-polarised): 83 s to 1.7 min each on 16 vCPUs (AMD EPYC).", "Together these used 2.3 vCPU-hours."]}}